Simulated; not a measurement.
{"formula": "BaLaFeO4", "space_group": "I4mm", "property": "magnetic ground state among collinear orders", "method": {"name": "r²SCAN+U (U = 2.5 eV on Fe)", "program": "dft", "known_error": "On oxides and halides with a U in our tests, it told rightly whether a magnet has a net moment or is an antiferromagnet in 158 of 184, missed measured ordered moments by 0.3 μB on average, and gave an order to 10 of 11 that really have none. Its competing phases and elements may have used any of our builds. Put on one zero, their energies agreed within 0.13 meV per atom in nine of ten, but about one magnetic run in fifty ended in another state."}, "notes": ["The moments are spins alone, and a site's is that within a sphere whose radius is about 0.4 of its atom's shortest bond.", "A label such as O1 counts that element's sites, in the structure's order.", "In our tests on oxides, the gap in r²SCAN with a U missed measured ones by 0.5 eV on average, and was about as often too wide as too narrow."], "caution": "Some of these results are doubtful; see the notes after them.", "values": {"magnetic_order": "antiferromagnetic", "kind_of_order_is_decided_in_this_method": true, "net_moment_μB_per_formula_unit": 0.0, "site_moments_μB": {"Fe": [3.88, -3.88], "O1": [0.07, -0.07], "O2": [0.12, -0.12]}, "list_of_orders": [{"order": "the ground state's order (spins opposed in all of the Fe–Fe pairs at 3.97 Å and half at 7.05 Å)", "energy_meV_per_magnetic_atom": -207}, {"order": "spins opposed in half of the Fe–Fe pairs at 3.97 Å and half at 7.05 Å", "energy_meV_per_magnetic_atom": -110}, {"order": "spins opposed in none of the Fe–Fe pairs at 3.97 Å and all at 7.05 Å", "energy_meV_per_magnetic_atom": -1.6}, {"order": "parallel spins", "energy_meV_per_magnetic_atom": 0}]}, "structure": {"cell": {"a": 3.951, "c": 12.967}, "sites": [["Ba", "2a", 0, 0, 0], ["La", "2a", 0, 0, 0.2842], ["Fe", "2a", 0, 0, 0.6465], ["O", "2a", 0, 0, 0.4681], ["O", "2a", 0, 0, 0.8045], ["O", "4b", 0, 0.5, 0.1546]], "relaxed_in": "r²SCAN+U (U = 2.5 eV on Fe)", "starting_structure": "a calculated one from the Materials Project"}, "ground_state": {"method": "r²SCAN+U", "program": "dft", "energy_above_hull_meV_per_atom": 33}, "notes_on_the_results": {"notes": ["By their coarse meshes of k-points, the list's energies can be several meV off.", "Another structure of this formula, one built by analogy with a form of BaLaGaO₄, in space group P2_12_12_1, lies 26 meV per atom below the crystal.", "Spins are opposed in all of the Fe–Fe pairs at 3.95 Å and in none at 5.59 Å. The spins form alternating (110) layers, 2.8 Å apart. The pairs that O bridges at over 140° are Fe–O–Fe at 3.95 Å (174°), all opposed.", "This is the lowest state found from five collinear starts. The list's distances and energies, per Fe, are from rougher runs with fewer k-points, on the structure relaxed from parallel spins. With the two compared states relaxed and with the full k-points, this state lies 209 meV per Fe below parallel spins. The list leaves out the state without moments, which lies at +2296."]}}